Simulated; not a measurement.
{"formula": "K2Ac2US6", "space_group": "C2/m", "property": "refractive index and optical absorption", "method": {"name": "r²SCAN+rVV10 by independent particles, moved to HSE06's gap, without excitons, local fields, phonons or spin–orbit coupling", "program": "dft", "known_error": "We have no test on magnets, and in our tests on 54 other crystals with direct gaps over 1.2 eV, it missed the refractive index measured below the gap by 3% on average."}, "notes": ["Spin–orbit coupling, which is left out, splits a partly filled f shell, and may change the gap and this spectrum markedly.", "The onsets share the error of HSE06's gap. We have no test on such magnets, and in our tests on four magnetic dioxides of actinides HSE06 missed the measured gap by 0.3 eV on average.", "Coordinates of k are in the reciprocal axes of the conventional cell.", "The remaining notes are on the crystal's structure and ground state.", "A partly filled 5f shell has several states in r²SCAN, and a calculation can end in one that is up to 0.1 eV per atom above the lowest, with another gap and another ranking of the magnetic orders.", "The ground state's moments on uranium are the spins alone, without the orbital moments that spin–orbit coupling brings. The real moments on uranium, and their order, may be quite different, or they may vanish.", "r²SCAN puts the filled 5f levels of uranium too high and the empty ones too low, so the real gap may be much wider than r²SCAN's.", "r²SCAN+rVV10 can choose the wrong magnetic order, or give one to a crystal that really has none."], "caution": "Some of these results are doubtful; see the notes after them.", "values": {"refractive_index_at_long_wavelengths": 2.0, "electronic_permittivity": 3.98, "refractive_index_at_589_nm": 2.06, "refractive_index_at_589_nm_by_polarisation": {"perpendicular to the ab plane": 1.94, "along a": 2.11, "along b": 2.11}, "birefringence_at_long_wavelengths": 0.142, "birefringence_at_589_nm": 0.166, "abbe_number": 22, "onset_of_direct_absorption_at_1_per_μm_eV": 2.99, "onset_above_band_gap_eV": 0.22, "onset_of_direct_absorption_at_10_per_μm_eV": 4.46, "direct_absorption_at_589_nm_per_μm": 0, "efficiency_of_an_ideal_solar_cell_0.5_μm_thick_by_direct_absorption_percent": 3.0}, "structure": {"cell": {"a": 7.508, "b": 12.771, "c": 7.707, "beta": 108.58}, "sites": [["K", "4g", 0, 0.1699, 0], ["Ac", "4h", 0, 0.3347, 0.5], ["U", "2c", 0, 0, 0.5], ["S", "4i", 0.2319, 0, 0.2945], ["S", "8j", 0.2225, 0.1573, 0.7063]], "relaxed_in": "r²SCAN+rVV10", "starting_structure": "a calculated one from the Alexandria database"}, "ground_state": {"method": "r²SCAN+rVV10", "program": "dft", "energy_above_hull_meV_per_atom": 92, "magnetic_order": "ferromagnetic", "kind_of_order_is_decided_in_this_method": false}, "notes_on_the_results": {"notes": ["Every transition is moved up by 1.96 eV, which makes the least direct gap 2.81 eV, as in HSE06. The band gap in HSE06 is 2.77 eV, and without phonons nothing is absorbed between the two.", "The transition across r²SCAN+rVV10's least direct gap, at the zone-boundary point k = (0, 1, 0.5), is forbidden or nearly so: its Kane energy 2|p|²/m is under 0.01 eV. No transition at that point up to 3.0 eV higher has a mean Kane energy of 1 eV.", "Some polarisation reaches 1 per μm at 2.97 eV, but from 3.19 to 3.52 eV none does, and only at 3.93 eV do they all. The first polarisation lies at 7° from a and the last at 30° from c, 71° apart. In between, the strongest absorption falls back to 0.04 per μm, at 3.48 eV.", "Up to 10 eV, the mean ε₂, smoothed by 0.1 eV, has peaks of 0.14 at 3.1 eV, 4.7 at 6.7 eV, 5.8 at 8.4 eV and 5.8 at 9.2 eV.", "Sunlight (AM1.5G) offers 3.3 mA/cm² above the band gap of 2.77 eV, of which a film 500 nm thick on a mirror, with no reflection at its front, absorbs 1.3. With only the radiative loss of a perfect absorber with that gap, a film's efficiency would be 3.0%. That is as uncertain as the absorption near the edge.", "The shift exceeds the gap that it corrects, so the strength of the absorption near the edge is uncertain. Where that absorption is strong, the index is uncertain too, even at long wavelengths. In a magnet one shift for all transitions is crude, and those within an ion's own shell, which colour many such crystals, are missing. With uranium, spin–orbit coupling could lower the edge by anything from almost nothing to about 1.2 eV, and no value from this spectrum is corrected for that. If p, d or f levels of uranium form a band edge, spin–orbit coupling mixes them, which can brighten a weak or forbidden transition, though not one that parity forbids, and can shrink the spread between polarisations. r²SCAN+rVV10 misplaces the f levels of uranium, so the transitions from or to them are unreliable.", "A weaker band lies below the main absorption, and the onset at 1 per μm may be either's.", "The remaining notes are on the crystal's structure and ground state.", "The magnetic order is undecided, since the lowest states are too close to rank with confidence. The spins lie 7.4 Å or more apart and hardly couple, so they would be paramagnetic at all but the lowest temperatures."]}, "run_times": {"this_property": ["HSE06 single point with band energies, 2 runs (11 atoms, 3×3×3 k-mesh, bands at 12 k-points, spin-polarised): 13 to 29 min each on 32 vCPUs (Intel Xeon).", "PBEsol+U single point, 2 runs (11 atoms, 8 k-points, spin-polarised): 16 to 30 s each on 4 vCPUs (Intel Xeon).", "PBEsol+U search for the lowest filling of the orbitals (11 atoms, 8 k-points, spin-polarised, light settings): 3.0 min on 4 vCPUs (Intel Xeon).", "r²SCAN+rVV10 single point with independent-particle optics, 2 runs (11 atoms, 120 k-points, spin-polarised): 1.7 min (1 k-point for the optics, 55 empty bands) and 12 min (97 empty bands, k·p interpolation between the k-points) on 16 vCPUs (Intel Xeon).", "Together these used 26 vCPU-hours."]}}